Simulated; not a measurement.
{"formula": "HfTiO4", "space_group": "I-4m2", "property": "large polarons", "method": {"name": "r²SCAN, by Fröhlich's model and Feynman's solution of it, from the band masses, the Born charges and the vibrations at Γ", "program": "dft", "known_error": "In our tests on six simple semiconductors and halides, the electrons' coupling lay within 20% of the value that follows from measurements in five (listed by Devreese, arXiv:cond-mat/0004497) and was half of it in CuCl (whose measured phonon we took from memory), and holes, edges of d or f bands and compounds of Pb, Bi or Po weren't tested."}, "notes": ["Spin–orbit coupling is left out. Where an edge is made of the levels of Hf, other than s levels, it can change that carrier's mass severalfold, and the other values change with the mass.", "Masses are in electron masses, at the polar phonons' energy from each band edge, and α is the Fröhlich coupling. The model leaves out short-range forces, which can trap a carrier whatever its α.", "Here k is in the reciprocal vectors of the cell that is given.", "The remaining notes are on the crystal's structure and ground state.", "The gap in r²SCAN is typically 20 to 30% too narrow, by our tests."], "caution": "Some of these results are doubtful; see the notes after them.", "values": {"electron_frohlich_coupling": null, "electron_polaron_binding_meV": null, "electron_polaron_mass_m_e": null, "hole_frohlich_coupling": null, "hole_polaron_binding_meV": null, "hole_polaron_mass_m_e": null, "mean_longitudinal_polar_phonon_meV": null}, "structure": {"cell": {"a": 3.889, "c": 10.081}, "sites": [["Hf", "2a", 0, 0, 0], ["Ti", "2c", 0, 0.5, 0.25], ["O", "4e", 0, 0, 0.2131], ["O", "4f", 0, 0.5, 0.0546]], "relaxed_in": "r²SCAN", "starting_structure": "a calculated one from the Open Quantum Materials Database"}, "ground_state": {"method": "r²SCAN", "program": "dft", "energy_above_hull_meV_per_atom": 46, "magnetic_order": "none"}, "notes_on_the_results": {"notes": ["A vibration at Γ is imaginary, at 131i cm⁻¹, so the crystal would distort. That vibration's kinetic energy is 80% Ti and 12% O.", "ε∞ is 4.94. What follows is for the undistorted crystal, and leaves out any vibration that stays imaginary with the long wave's own field. By the others, 1/ε∞ − 1/ε₀, as a mean over directions, is 0.301, which is over 1/ε∞, as it can be only in an unstable crystal. The longitudinal polar modes that screen most lie between 1 and 100 meV. One mean stands for them only roughly. Of all this, only ε∞ counts as a value.", "Electrons, at Γ: the conductivity mass is 0.86, and α uses ⟨√m⟩² = 1.1. Summed over the polar modes, α is 12.65, and with a mean phonon of 19 meV the length √(ħ/2mω) is 13.7 Å. The polaron is bound by 370 meV, and its mass is 1100. With the band's anisotropy, the coupling is taken to add to the polaron's mass as α = 16.69 would in a round band. By direction and band, the masses run from about 0.58 to 9.0 or more, so one mass stands for them only roughly. The polaron's binding and mass are unsure, since so strongly coupled a carrier may well trap itself and hop, which a large polaron's model doesn't describe. None of these numbers for the electrons counts as a value, since the crystal would distort.", "Holes, at the zone-boundary point k = (0.5, 0.5, 0): the conductivity mass is 2.6, and α uses ⟨√m⟩² = 2.6. Summed over the polar modes, α is 16.17, and with a mean phonon of 23 meV the length √(ħ/2mω) is 8.1 Å. The polaron is bound by 692 meV, and its mass is 3700. The polaron's binding and mass are unsure, since so strongly coupled a carrier may well trap itself and hop, which a large polaron's model doesn't describe. None of these numbers for the holes counts as a value, since the crystal would distort.", "The remaining notes are on the crystal's structure and ground state.", "Another structure of this formula, one from the Materials Project in space group P1, lies 17 meV per atom below the crystal."]}, "run_times": {"this_property": ["r²SCAN DFPT Γ-point phonons, permittivity and Born charges with their ground state (6 atoms, 200 k-points, further k-points of its own for the field's response): 29 s on 4 vCPUs (AMD EPYC).", "r²SCAN single point with band energies, 5 runs (6 atoms, 147 k-points): from 6 s (bands at 49 k-points) to 12 s (bands at 5 k-points) on 4 vCPUs (AMD EPYC), summing to 37 s.", "Together these used 4.4 vCPU-minutes."]}}